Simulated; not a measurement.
{"formula": "K3AlF6", "space_group": "I4/m", "property": "relaxed structure and ground state", "method": {"name": "r²SCAN", "program": "dft", "in_general": "The crystal is relaxed with density functional theory in a plane-wave PAW code, using r²SCAN, a meta-GGA functional, with spin. DFT starts from a learned potential's guess (PET-MAD or PET-OMat) where that lies near the starting structure, and from the starting structure too where the guess goes far. A few collinear magnetic orders are tried wherever a moment survives, and the relaxation keeps the starting symmetry unless such an order lowers it. All this is at 0 K, for perfectly ordered crystals, without zero-point energy, spin–orbit coupling, a Hubbard U or long-range dispersion forces.", "caveats": ["This is β-K₃AlF₆, which is stable only when hot. The form at room temperature is a far larger superstructure, with other rotations of the AlF₆ octahedra."]}, "structure": {"cell": {"a": 13.263, "c": 8.573}, "sites": [["K", "2a", 0, 0, 0], ["K", "4d", 0, 0.5, 0.25], ["K", "8h", 0.2373, 0.4108, 0], ["K", "16i", 0.1044, 0.2172, 0.228], ["Al", "2b", 0, 0, 0.5], ["Al", "8h", 0.0925, 0.696, 0], ["F", "4e", 0, 0, 0.2908], ["F", "8h", 0.0364, 0.3529, 0], ["F", "8h", 0.0405, 0.8208, 0], ["F", "8h", 0.1416, 0.571, 0], ["F", "8h", 0.2195, 0.7495, 0], ["F", "8h", 0.3763, 0.5619, 0], ["F", "16i", 0.0938, 0.6976, 0.2125]], "relaxed_in": "r²SCAN", "starting_structure": "a calculated one from the Materials Project", "before_relaxation": {"space_group": "I4/m", "cell": {"a": 13.239, "c": 8.56}, "sites": [["K", "2a", 0, 0, 0], ["K", "4d", 0, 0.5, 0.25], ["K", "8h", 0.2368, 0.412, 0], ["K", "16i", 0.1064, 0.2148, 0.226], ["Al", "2b", 0, 0, 0.5], ["Al", "8h", 0.0927, 0.6957, 0], ["F", "4e", 0, 0, 0.2902], ["F", "8h", 0.0385, 0.3467, 0], ["F", "8h", 0.0479, 0.8236, 0], ["F", "8h", 0.1353, 0.5682, 0], ["F", "8h", 0.2222, 0.7432, 0], ["F", "8h", 0.3762, 0.5618, 0], ["F", "16i", 0.0942, 0.6976, 0.2126]]}}, "values": {"volume_Å3_per_atom": 15.08, "density_g_per_cm3": 2.84, "formation_energy_eV_per_atom": -3.438, "cohesive_energy_eV_per_atom": 4.58, "band_gap_eV": 7.6, "least_direct_gap_eV": 7.6, "magnetic_order": "none"}, "notes_on_the_results": {"notes": ["Relaxed K₃AlF₆: space group I4/m, 50 atoms in the primitive cell, 15.08 Å³ per atom, 2.84 g/cm³", "Neighbours: K1 has 6 F (4 at 2.44 and 2 at 2.49 Å) [KF₆ octahedron]. K2 has 12 F (4 at 2.92, 4 at 2.94 and 4 at 3.00 Å) [KF₁₂ cuboctahedron]. K3 has 7 F at 2.48 to 2.77 Å [distorted KF₇ pentagonal bipyramid]. K4 has 11 F at 2.70 to 3.24 Å. Al1 and Al2 have 6 F at 1.78 to 1.83 Å [AlF₆ octahedron]. F1 and F4 have 1 Al at 1.78 to 1.79 Å and 5 K (1 at 2.48 to 2.49 and 4 at 3.00 to 3.24 Å). F2 has 1 Al at 1.83 Å and 5 K (1 at 2.77, 2 at 2.81 and 2 at 2.94 Å). F3 has 1 Al at 1.79 Å and 5 K (1 at 2.44, 2 at 2.79 and 2 at 3.21 Å). F5 has 1 Al at 1.83 Å and 5 K (1 at 2.54, 2 at 2.75 and 2 at 3.14 Å). F6 has 1 Al at 1.83 Å and 4 K (3 at 2.70 and 1 at 2.72 Å). F7 has 1 Al at 1.82 Å and 5 K (1 at 2.52 and 4 at 2.84 to 3.10 Å). The shortest K–Al distance is 3.46 Å and K–K 3.52 Å.", "Formation energy: −3.438 eV per atom, from bcc K (space group Im-3m), fcc Al (space group Fm-3m) and F₂ molecules.", "Cohesive energy: 4.58 eV per atom, from free atoms. The elements' own are K 0.85, Al 3.59, F 0.88.", "Magnetism: no moments survive from a start with parallel spins.", "Band gap (r²SCAN): 7.60 eV, direct, at Γ."]}, "run_times": {"this_calculation": ["The learned potential PET-MAD, first guess at the structure, which DFT may not use (50 atoms): 13 s on 4 vCPUs (Intel Xeon).", "r²SCAN single point, 2 runs (50 atoms): 13 s (48 k-points) and 20 s (3×3×3 k-mesh, spin-polarised) on 16 vCPUs (AMD EPYC).", "r²SCAN relaxation (50 atoms, 3×3×3 k-mesh, 6 steps): 13 s on 16 vCPUs (AMD EPYC).", "r²SCAN single point with band energies, 2 runs (50 atoms, 3×3×3 k-mesh): 8 s (bands at 3 k-points) and 21 s (bands at 26 k-points) on 16 vCPUs.", "Together these used 21 vCPU-minutes."]}}